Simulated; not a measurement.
{"step": "CH2C(CH)O* → CH2CO* + CH*", "face": "Ni(111)", "about": "Part of a network of reactions for the thermal atomic layer deposition of Ni on itself. The slab was cut from the crystal at rev-vdW-DF2's lattice (a = 3.497 Å), and is 6.1 Å thick, with its lowest 50% of atoms held. It's a magnet in rev-vdW-DF2, with up to 0.7 μB on an atom, and the learned potentials that proposed its structures take no spin. In rev-vdW-DF2's tests of this slab with Cl, CO and an adatom, a finer k-mesh than the energies' moved an energy of adsorption by up to 0.01 eV (0.8%), a wider cell (where the site was the same) by 0.007 eV (0.4%), and more held layers by 0.01 eV (0.6%), where the percentages are of those energies' mean size. r²SCAN+rVV10 makes the clean slab a stronger magnet than rev-vdW-DF2 does (0.81 μB an atom against 0.65), and can stand apart on it: counted from CH₄ and H₂, it puts a C atom 0.48 eV higher, against at most 0.13 on the pure metals without spin.", "method": "Plane-wave PAW DFT in our DFT code. rev-vdW-DF2 made the structures and vibrations, from starts that learned potentials proposed, and r²SCAN+rVV10, optB88-vdW and RPBE are single points on those structures. optB88-vdW is close kin to rev-vdW-DF2, so their agreement shows little, and RPBE has no dispersion, so it binds large fragments too weakly. A star marks what is adsorbed. Each fragment is alone in its cell on a clean face, where a film that grows is crowded and rough. Energies are electronic, with no zero-point energy unless they say so. The slab is Ni64, with its lowest 32 atoms held, in a cell of 0.85 nm² by 22.5 Å, with a dipole correction. Its k-mesh is 2×2 shifted for structures and 3×3 shifted for energies, which are extrapolated from a Gaussian smearing of 0.2 eV. Each energy had a search for lower electronic states. rev-vdW-DF2's also tested for a magnet, and the other methods have spin only where it found one. Wavenumbers are with the slab held still, so by the reduced mass the stretch of a bond to one of its atoms is too low, by up to about half where that atom is much the lighter. Reactants and products are each at their lowest found, and apart, from runs that aren't among those timed here. Atoms count as bonded within 1.22 times the sum of their covalent radii plus 0.1 Å, and hollows of different stacking aren't told apart.", "search": "The learned potential PET-MAD began 18 scans and 40 guesses with the bonds half made, and refined the lowest, which it also tried at 24 other places. Another learned potential climbed from 32 copies of the lowest tops. DFT tried 3 of the lowest paths, and a lower one may exist. Moves between sites and conformers are taken to be faster than the step. One calculator jumped between all these structures, which is the likely cause of any warning on its trajectory's energy.", "known_errors": ["Against 15 barriers of small molecules on Ru, Rh, Ir and NiAl, derived from measurements (three are those of functionals that match molecular beams, one of them RPBE), the mean absolute error was 0.41 eV (46% of the mean size) in rev-vdW-DF2, 0.50 (55%) in r²SCAN+rVV10, 0.35 (39%) in optB88-vdW and 0.16 (18%) in RPBE. On average rev-vdW-DF2 put the 7 from the gas 0.56 eV (77%) too low, the 5 splittings on the surface 0.29 eV (31%) too low and the 3 recombinations 0.28 eV (22%) too high. In rev-vdW-DF2, 29 differences between them of over 0.2 eV (0.87 on average) were 58% off, and 86% had the right sign. So rev-vdW-DF2 missed our pass mark (0.2 eV and 25%, with differences under 50% off and 85% right in sign). RPBE met it. Trends between faces are barely tested. No measured case had a halogen, a precursor or a large ligand, or was on Mo or a silicide.", "A random 162 steps were searched again on PET-MAD alone, about three times as hard and from another seed. In rev-vdW-DF2 its top was over 0.1 eV lower (about 14% of a typical barrier) in 24, and that much higher in 11. Only 10 of the lower ones were converged saddles that lead to the products, and those were at most 0.5 eV lower.", "As a test of the program alone, VASP made r²SCAN+rVV10 single points on the same structures for 1099 steps of smaller fragments without spin. Its barriers differed from our DFT code's by a mean 0.004 eV (0.6% of their mean size), and by at most 0.03."], "outcome": "The top is a saddle that was converged on DFT's forces, with a negative curvature along its mode. DFT relaxations from its two sides gave the structures before and after it. Those could stop at 0.05 eV/Å, so either may be a shelf and no true minimum.", "top_above_the_reactants_eV": {"rev-vdW-DF2": 0.53, "r²SCAN+rVV10": 0.6, "optB88-vdW": 0.54, "RPBE": 0.49, "range": "0.11 eV, 20% of their mean size (0.07 eV without RPBE)"}, "reaction_energy_eV": {"rev-vdW-DF2": -0.19, "r²SCAN+rVV10": 0.01, "optB88-vdW": -0.16, "RPBE": -0.27, "range": "0.28 eV, 178% of their mean size (0.20 eV without RPBE)", "signs": "too near zero to tell"}, "rates": {"about": "By transition-state theory, at kT/h over the highest in free energy of the top and the two sides, with no tunnelling, diffusion or count of equivalent paths. Where two fragments meet, a constant is per site, and is to be multiplied by both coverages. The adsorbate's atoms vibrate harmonically on a rigid slab, with imaginary modes and those under 50 cm⁻¹ raised to that, which understates the entropy of what is loosely bound.", "°C": [200, 300, 400], "forward": {"rev-vdW-DF2_zero_point_change_to_the_top_eV": -0.06, "rev-vdW-DF2_prefactor_over_the_top_at_300_°C_per_s": "1.4e+13", "log10_rate_constant_per_s": {"rev-vdW-DF2": [8.0, 9.0, 9.7], "r²SCAN+rVV10": [7.3, 8.4, 9.2], "optB88-vdW": [7.9, 8.9, 9.6], "RPBE": [8.5, 9.4, 10.0], "range": [1.2, 1.0, 0.8], "range_without_RPBE": [0.7, 0.6, 0.5]}}, "backward": {"rev-vdW-DF2_zero_point_change_to_the_top_eV": 0.0, "rev-vdW-DF2_prefactor_over_the_top_at_300_°C_per_s": "5.0e+12", "log10_rate_constant_per_s": {"rev-vdW-DF2": [4.9, 6.3, 7.3], "r²SCAN+rVV10": [6.3, 7.5, 8.3], "optB88-vdW": [5.2, 6.5, 7.4], "RPBE": [4.6, 6.0, 7.0], "range": [1.7, 1.5, 1.3], "range_without_RPBE": [1.4, 1.2, 1.0]}}}, "in_rev-vdW-DF2": {"apart": {"CH2C(CH)O*": "C to 3 Ni; C to 1 Ni (×2); O to 2 Ni", "CH2CO*": "C to 2 Ni; C to 3 Ni; O to 1 Ni", "CH*": "C to 3 Ni"}, "along_the_path": {"before": {"eV_against_the_top_on_the_structures_mesh": -0.53, "parting_C1–C3_Å": 1.48, "bonded": "C to 3 Ni; C to 1 Ni (×2); O to 2 Ni"}, "top": {"eV_against_the_top_on_the_structures_mesh": 0.0, "parting_C1–C3_Å": 1.92, "bonded": "C to 3 Ni; C to 1 Ni (×2); O to 2 Ni"}, "after": {"eV_against_the_top_on_the_structures_mesh": -0.7, "parting_C1–C3_Å": 2.85, "bonded": "C to 3 Ni (×2); C to 1 Ni; O to 1 Ni"}}, "at_the_top": {"bonds_to_the_slab_Å": {"C1–Ni(s)": [1.87, 1.9, 1.93], "C3–Ni(s)": [1.88], "C4–Ni(s)": [2.07], "O7–Ni(s)": [2.11, 2.11]}, "own_bonds_Å": {"C1–H2": 1.1, "C1–C3": 1.92, "C3–C4": 1.44, "C4–H5": 1.1, "C4–H6": 1.09, "C3–O7": 1.31}, "bader_charge_e": -0.9, "bader_charges_e": {"C1": -0.47, "H2": 0.1, "C3": 0.57, "C4": -0.14, "H5": 0.06, "H6": 0.05, "O7": -1.06}, "work_function_eV": {"clean": 5.33, "with_it": 4.89}, "d_band_centre_of_the_bonded_atoms_when_clean_eV": -1.46, "moment_of_the_cell_μB": {"clean": 41.45, "with_it": 40.12}, "largest_move_of_a_slab_atom_Å": 0.19, "wavenumbers_cm-1": "387i 116 187 249 284 334 401 442 552 571 594 645 840 864 938 1060 1286 1387 2979 2989 3064", "structure_Å": "C1 0.00 0.00 1.27; H2 0.25 -0.12 2.34; C3 -1.74 0.73 1.61; C4 -1.87 2.08 2.09; H5 -2.73 2.29 2.74; H6 -0.94 2.58 2.38; O7 -2.67 -0.18 1.73; Ni(s) 0.16 -1.48 0.10; Ni(s) -1.03 0.70 -0.13; Ni(s) 1.39 0.67 0.12; Ni(s) -2.30 2.79 0.19; Ni(s) -2.35 -1.50 0.11; Ni(s) -3.62 0.64 0.04"}}, "run_times": ["a search for a fragment's poses with the learned potential PET-MAD (71 atoms): 332 s on 16 vCPUs (AMD EPYC).", "a search for a step's saddles with the learned potential PET-MAD (71 atoms): 684 s on 16 vCPUs (Intel Xeon).", "rev-vdW-DF2 search for a saddle and its ends in our DFT code, with the learned potential PET-MAD choosing the steps (71 atoms): 3,034 s on 16 vCPUs (AMD EPYC).", "rev-vdW-DF2 relaxation of a slab in our DFT code (64 atoms): 78 s on 16 vCPUs (AMD EPYC).", "rev-vdW-DF2 single point on a slab in our DFT code, with a search for lower electronic states, 3 runs (64 to 71 atoms): 145 to 265 s each on 16 vCPUs (AMD EPYC, Intel Xeon).", "r²SCAN+rVV10 single point on a slab in our DFT code, with a search for lower electronic states, 2 runs (64 to 71 atoms): 550 to 605 s each on 16 vCPUs (Intel Xeon).", "optB88-vdW single point on a slab in our DFT code, with a search for lower electronic states, 2 runs (64 to 71 atoms): 158 to 515 s each on 16 vCPUs (AMD EPYC, Intel Xeon).", "RPBE single point on a slab in our DFT code, with a search for lower electronic states, 2 runs (64 to 71 atoms): 144 to 316 s each on 16 vCPUs (AMD EPYC, Intel Xeon).", "searches for saddles and their ends with a learned potential, and not DFT (71 atoms): 8 s on one shared H100.", "rev-vdW-DF2 force constants of an adsorbate by finite differences in our DFT code, 2 runs (71 atoms): 475 to 859 s each on 16 vCPUs (AMD EPYC, Intel Xeon)."]}